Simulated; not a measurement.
{"formula": "Pd4SnSb", "space_group": "C2/m", "property": "orbital make-up of the electronic states", "method": {"name": "r²SCAN, with Löwdin's projections of the states", "program": "our DFT code", "known_error": "In our tests on 61 crystals, our DFT code and VASP agreed within 0.05 eV on a centre and 1 point on a share nine times in ten, but another choice of orbitals often changes a share by 10 to 60% of itself, and typically moves a centre by 0.1 eV, or by 0.3 for an early metal's d and 0.7 for a metal's p."}, "notes": ["Our DFT code projects the states on free atoms' orbitals, made orthogonal by Löwdin's method, and our own script averages over energy, so counts and shares are approximate.", "A shell's centre is the mean energy of the middle 80% of its filled states, over all its element's atoms, and its marks are the means around their 10% and 90% points. Its count includes its share of the bonds, so a formally empty shell has one too.", "Energies are from the Fermi level, and states are counted down to −12 eV, or −17 for Sn 5s, Sn 5p, Sb 5s and Sb 5p. A shell may have gaps between its marks, so its centre is a mean and needn't be a level. Weight in a distant band can pull a mark far out, and the centre too.", "Densities of states are of both spins, and are converged to about 5%, except beside narrow peaks and in dips. Those at the Fermi level are averaged over about 0.1 eV, so beside a steep edge they take in its tail.", "The rest of the states lies in shells that aren't named, such as most elements' outer s, or in no orbital, as between the atoms. Most metals' empty p shells aren't projected on, so their neighbours' counts and shares take in part of that weight.", "These states are calculated without spin–orbit coupling, which would split Sb 5p and Sn 5p."], "structure": {"cell": {"a": 8.096, "b": 4.645, "c": 5.657, "beta": 90.69}, "sites": [["Pd", "4i", 0.1728, 0, 0.5929], ["Pd", "4i", 0.3296, 0, 0.0942], ["Sn", "2a", 0, 0, 0], ["Sb", "2d", 0, 0.5, 0.5]], "relaxed_in": "r²SCAN", "starting_structure": "a calculated one from the Alexandria database"}, "values": {"filled_shells": {"Pd 4d": {"electrons_per_atom": 9.4, "centre_eV": -3.03, "lower_mark_eV": -4.9, "upper_mark_eV": -1.4}, "Sn 5s": {"electrons_per_atom": 1.4, "centre_eV": -7.77, "lower_mark_eV": -9.1, "upper_mark_eV": -1.6}, "Sn 5p": {"electrons_per_atom": 2.5, "centre_eV": -3.73, "lower_mark_eV": -5.9, "upper_mark_eV": -0.6}, "Sb 5s": {"electrons_per_atom": 1.6, "centre_eV": -9.95, "lower_mark_eV": -11.2, "upper_mark_eV": -2.3}, "Sb 5p": {"electrons_per_atom": 3.2, "centre_eV": -4.2, "lower_mark_eV": -6.2, "upper_mark_eV": -0.7}}, "states_at_the_fermi_level_per_eV_per_atom": 0.43, "mean_states_per_eV_per_atom_in_ranges_from_the_fermi_level": {"−1.5 to 0 eV": 0.6, "−0.3 to 0 eV": 0.45, "0 to 0.3 eV": 0.39, "0 to 1.5 eV": 0.33}, "shares_at_the_fermi_level_percent": {"Pd 4d": 44, "Sb 5p": 19, "Sn 5p": 18, "Sn 5s": 4, "Sb 5s": 3, "the rest": 12}, "states_at_the_fermi_level_per_eV_per_atom_of_its_element": {"Pd 4d": 0.28, "Sn 5s": 0.1, "Sn 5p": 0.47, "Sb 5s": 0.089, "Sb 5p": 0.5}}, "ground_state": {"method": "r²SCAN", "program": "our DFT code", "energy_above_hull_meV_per_atom": 63, "magnetic_order": "none"}, "notes_on_the_results": {"notes": ["Within 1.5 eV of the Fermi level the density of states, per eV and atom and averaged over about 0.1 eV, is highest (1.16) at the lower end of that range. Within 1.5 eV of the Fermi level it is lowest (0.26) at +1.05 eV.", "The remaining notes are on the crystal's structure and ground state.", "Another structure of this formula, one from Alexandria in space group Pnma, lies 50 meV per atom below the crystal."]}, "run_times": {"this_property": ["Our DFT code, r²SCAN single point with density of states (6 atoms, 567 k-points, 3,072-point k-mesh for the density of states): 29 s on 16 vCPUs (AMD EPYC)."]}}